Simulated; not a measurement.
{"formula": "C18H20Au2N8", "space_group": "P-1", "property": "electric field gradients and quadrupole couplings", "method": {"name": "r²SCAN+rVV10", "program": "dft", "known_error": "These runs use's own PAW data, which differ from the ground state's."}, "notes": ["The gradients are for atoms at rest. Vzz is the tensor's principal value of largest size. A coupling is the size of eQVzz/h, for the isotope's tabulated quadrupole moment Q (Stone, IAEA, INDC(NDS)-0833, 2021). A site's number counts its element's sites in the structure's order.", "Spin–orbit coupling is left out, which can move the gradients at and beside Au. In our tests it moved some heavy elements' by next to nothing, and Bi's in Bi₂Se₃ by over half.", "Our tests had no ²H, and no ¹⁴N in a molecule. Where water or a CH₃, NH₃ or NH₄ group turns, a measured coupling is an average, and can be far smaller.", "The remaining notes are on the crystal's structure and ground state.", "In a crystal of molecules, the gap in r²SCAN+rVV10 was typically 35 to 45% narrower than by G₀W₀ in our tests."], "caution": "The crystal's structure or ground state is in some doubt; see the notes after the results.", "values": {"sites": {"Au": {"Vzz_1e21_V_per_m2": -91.3, "asymmetry": 0.07, "Vzz_axis": "towards a neighbouring C", "isotope": "197Au", "quadrupole_coupling_size_MHz": 1207, "highest_NQR_line_MHz": 604}, "C1": {"Vzz_1e21_V_per_m2": 3.45, "asymmetry": 0.16}, "C2": {"Vzz_1e21_V_per_m2": -5.74, "asymmetry": 0.02}, "C3": {"Vzz_1e21_V_per_m2": 3.36, "asymmetry": 0.15}, "C4": {"Vzz_1e21_V_per_m2": 2.39, "asymmetry": 0.77}, "C5": {"Vzz_1e21_V_per_m2": 3.29, "asymmetry": 0.17}, "C6": {"Vzz_1e21_V_per_m2": -1.05, "asymmetry": 0.67}, "C7": {"Vzz_1e21_V_per_m2": -5.83, "asymmetry": 0.02}, "C8": {"Vzz_1e21_V_per_m2": 3.14, "asymmetry": 0.4}, "C9": {"Vzz_1e21_V_per_m2": 3.39, "asymmetry": 0.13}, "N1": {"Vzz_1e21_V_per_m2": -8.04, "asymmetry": 0.01, "isotope": "14N", "quadrupole_coupling_size_MHz": 3.97, "highest_NQR_line_MHz": 2.99}, "N2": {"Vzz_1e21_V_per_m2": -5.94, "asymmetry": 0.54, "isotope": "14N", "quadrupole_coupling_size_MHz": 2.93, "highest_NQR_line_MHz": 2.6}, "N3": {"Vzz_1e21_V_per_m2": -7.87, "asymmetry": 0.0, "isotope": "14N", "quadrupole_coupling_size_MHz": 3.89, "highest_NQR_line_MHz": 2.92}, "N4": {"Vzz_1e21_V_per_m2": -6.32, "asymmetry": 0.45, "isotope": "14N", "quadrupole_coupling_size_MHz": 3.12, "highest_NQR_line_MHz": 2.7}, "H1": {"Vzz_1e21_V_per_m2": 2.71, "asymmetry": 0.09, "isotope": "2H", "quadrupole_coupling_size_MHz": 0.188, "highest_NQR_line_MHz": 0.145}, "H2": {"Vzz_1e21_V_per_m2": 2.62, "asymmetry": 0.06, "isotope": "2H", "quadrupole_coupling_size_MHz": 0.181, "highest_NQR_line_MHz": 0.139}, "H3": {"Vzz_1e21_V_per_m2": 2.56, "asymmetry": 0.23, "isotope": "2H", "quadrupole_coupling_size_MHz": 0.177, "highest_NQR_line_MHz": 0.143}, "H4": {"Vzz_1e21_V_per_m2": 2.64, "asymmetry": 0.02, "isotope": "2H", "quadrupole_coupling_size_MHz": 0.182, "highest_NQR_line_MHz": 0.138}, "H5": {"Vzz_1e21_V_per_m2": 2.77, "asymmetry": 0.09, "isotope": "2H", "quadrupole_coupling_size_MHz": 0.191, "highest_NQR_line_MHz": 0.148}, "H6": {"Vzz_1e21_V_per_m2": 2.47, "asymmetry": 0.03, "isotope": "2H", "quadrupole_coupling_size_MHz": 0.171, "highest_NQR_line_MHz": 0.13}, "H7": {"Vzz_1e21_V_per_m2": 2.6, "asymmetry": 0.03, "isotope": "2H", "quadrupole_coupling_size_MHz": 0.179, "highest_NQR_line_MHz": 0.136}, "H8": {"Vzz_1e21_V_per_m2": 2.64, "asymmetry": 0.23, "isotope": "2H", "quadrupole_coupling_size_MHz": 0.182, "highest_NQR_line_MHz": 0.147}, "H9": {"Vzz_1e21_V_per_m2": 2.57, "asymmetry": 0.06, "isotope": "2H", "quadrupole_coupling_size_MHz": 0.178, "highest_NQR_line_MHz": 0.136}, "H10": {"Vzz_1e21_V_per_m2": 2.5, "asymmetry": 0.04, "isotope": "2H", "quadrupole_coupling_size_MHz": 0.173, "highest_NQR_line_MHz": 0.132}}}, "structure": {"cell": {"a": 6.813, "b": 6.831, "c": 10.79, "alpha": 93.93, "beta": 96.33, "gamma": 70.02}, "sites": [["Au", "2i", 0.2788, 0.0607, 0.4177], ["C", "2i", 0.045, 0.6458, 0.0851], ["C", "2i", 0.1088, 0.2045, 0.5552], ["C", "2i", 0.1438, 0.2995, 0.9888], ["C", "2i", 0.1893, 0.4448, 0.074], ["C", "2i", 0.2367, 0.8042, 0.8253], ["C", "2i", 0.2258, 0.6295, 0.7329], ["C", "2i", 0.3941, 0.9353, 0.2598], ["C", "2i", 0.3911, 0.3856, 0.1514], ["C", "2i", 0.5929, 0.4246, 0.3474], ["N", "2i", -0.0155, 0.2951, 0.6229], ["N", "2i", 0.3968, 0.4532, 0.2686], ["N", "2i", 0.4373, 0.8686, 0.1606], ["N", "2i", 0.439, 0.7349, 0.8993], ["H", "2i", 0.0826, 0.7587, 0.1498], ["H", "2i", 0.1142, 0.8421, 0.8889], ["H", "2i", 0.2579, 0.5407, 0.3038], ["H", "2i", 0.0782, 0.6763, 0.6738], ["H", "2i", 0.2553, 0.1433, 0.9826], ["H", "2i", 0.2208, 0.9453, 0.7766], ["H", "2i", 0.2348, 0.4926, 0.783], ["H", "2i", 0.4498, 0.7745, 0.9927], ["H", "2i", 0.5764, 0.57, 0.4011], ["H", "2i", 0.6167, 0.3011, 0.4132]], "relaxed_in": "r²SCAN+rVV10", "starting_structure": "a measured one from the Crystallography Open Database"}, "ground_state": {"method": "r²SCAN+rVV10", "program": "dft", "energy_above_hull_meV_per_atom": 196, "magnetic_order": "none"}, "notes_on_the_results": {"notes": ["By Löwdin's projections in the DFT code, Au's d orbitals hold 9.51 electrons, and dxy + dx²−y² − (dxz + dyz)/2 − dz² is +0.37, with z along the axis of Vzz. These counts move charge from anions to cations, so they compare only between sites with like neighbours, and to about 0.03 electron. A positive imbalance makes Vzz more positive, but uneven p orbitals, which aren't counted, often outweigh it.", "The gradient at Au is less sure than the known error says. Those of linear gold(I) were 11 to 38% too small, and those of square-planar gold(III) up to 1.9 mm/s off, most of all where the measured one is near zero.", "The remaining notes are on the crystal's structure and ground state.", "The crystal's relaxation moved far from the starting structure.", "Its volume ends 9% smaller and its cell's b ends 7% shorter than in the measured structure from which it began. The calculation leaves out thermal and zero-point expansion."]}, "run_times": {"this_property": ["r²SCAN+rVV10 single point with electric field gradients (48 atoms, 90 k-points): 68 s on 4 vCPUs (Intel Xeon).", "r²SCAN+rVV10 single point (48 atoms, 90 k-points): 37 s on 16 vCPUs (Intel Xeon).", "Together these used 14 vCPU-minutes."]}}